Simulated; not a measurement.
{"formula": "Cs2Li3AlO4", "space_group": "Ibam", "property": "spin–orbit splittings at the band edges", "method": {"name": "r²SCAN with spin–orbit coupling", "program": "dft", "known_error": "In our tests on 11 semiconductors with no atom heavier than tellurium, r²SCAN's split-off energies were typically 5% under the measured ones (in Carrier and Wei, arXiv:cond-mat/0403409), while its gaps are usually too narrow, and its spin splittings have had only one test against measurement (Sakano et al., arXiv:1205.3005)."}, "notes": ["The bands, and so the gap, were made self-consistent with spin–orbit coupling, with no atom moved.", "The crystal has an inversion, which with time reversal keeps every level twofold, so no band's spins are split.", "Coordinates of k are in the reciprocal axes of the conventional cell.", "The remaining notes are on the crystal's structure and ground state.", "The gap in r²SCAN is typically 20 to 30% too narrow, by our tests."], "structure": {"cell": {"a": 4.978, "b": 9.873, "c": 11.87}, "sites": [["Cs", "8j", 0.2388, 0.1275, 0], ["Li", "4a", 0, 0, 0.25], ["Li", "8g", 0, 0.2399, 0.25], ["Al", "4b", 0.5, 0, 0.25], ["O", "16k", 0.2231, 0.3868, 0.1786]], "relaxed_in": "r²SCAN", "starting_structure": "a guess, made by putting other elements into another crystal's structure, and relaxing or resizing it with learned potentials"}, "values": {"r²SCAN_gap_without_the_coupling_eV": 4.76, "r²SCAN_gap_with_the_coupling_eV": 4.76, "valence_top_at": "zone-boundary point k = (0, 0, 1)", "conduction_bottom_at": "Γ", "valence_spin_splitting_meV": 0, "valence_spin_splitting_coefficient_α_eV_Å": 0, "conduction_spin_splitting_meV": 0, "conduction_spin_splitting_coefficient_α_eV_Å": 0}, "ground_state": {"method": "r²SCAN", "program": "dft", "energy_above_hull_meV_per_atom": 0, "magnetic_order": "none"}, "notes_on_the_results": {"notes": ["Without the coupling, neither edge is a threefold level that lies clear of the other bands, so no split-off energy is given."]}, "run_times": {"this_property": ["r²SCAN+SOC single point with band energies (20 atoms, 45 k-points, with a search for the band edges over many further k-points): 14 s on 16 vCPUs (AMD EPYC)."]}}